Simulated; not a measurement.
{"formula": "V2NiPt3", "space_group": "Pmm2", "property": "magnetic moments under pressure", "method": {"name": "r²SCAN, from cells of slightly less and more volume with the shape and atoms relaxed, at 0 K", "program": "dft", "known_error": "In our tests of r²SCAN on three strongly magnetic metals, the net moment's fall with pressure was within 12% of the measured one in two of them, but three times too small in YFe₂, and in 29 crystals whose d ln m/d ln V was 1 or more, another meta-GGA found no magnetic order in half, and typically differed by a factor of two in the rest."}, "notes": ["The values leave out spin–orbit coupling."], "caution": "Some of these results are doubtful; see the notes after them.", "structure": {"cell": {"a": 2.695, "b": 3.72, "c": 8.194}, "sites": [["V", "1a", 0, 0, 0], ["V", "1d", 0.5, 0.5, 0.4807], ["Ni", "1a", 0, 0, 0.3231], ["Pt", "1a", 0, 0, 0.6378], ["Pt", "1d", 0.5, 0.5, 0.1694], ["Pt", "1d", 0.5, 0.5, 0.8349]], "relaxed_in": "r²SCAN", "starting_structure": "a calculated one from the Open Quantum Materials Database"}, "values": {"log_moment_slope_with_log_volume": 9.65, "hydrostatic_bulk_modulus_GPa": 244}, "ground_state": {"method": "r²SCAN", "program": "dft", "energy_above_hull_meV_per_atom": 24, "magnetic_order": "antiferromagnetic"}, "notes_on_the_results": {"notes": ["With 2% less and more volume (steps of 0.02 in ln V), and the shape and atoms relaxed, in the same magnetic order, the pressure changes by +5.11 and −4.63 GPa, which is a bulk modulus of 244 GPa. Each 1% of volume changes a by 0.31%, b by 0.35% and c by 0.34%.", "The integral of the spin density's size, which is 0.18 μB per atom, changes by −20.85% when squeezed and by +17.75% when stretched, so d ln m/d ln V is 9.65.", "Its elastic constants didn't settle whether the structure is mechanically stable, and these results are for it with its symmetry kept.", "The remaining notes are on the crystal's structure and ground state.", "Only some starts reach its moments, and DFT often gives such a metal moments that the real one lacks, so this one's may not be real."]}, "run_times": {"this_property": ["r²SCAN relaxation in a fixed cell, 8 runs (12 atoms, 486 k-points, spin-polarised): from 57 s (2 steps) to 2.1 min (4 steps) on 16 vCPUs (AMD EPYC), summing to 10 min."]}}